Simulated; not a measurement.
{"material": "amorphous HfTiO₄ on GaN", "family": "amorphous insulators on GaN and silicon carbide", "design": {"channel": "GaN", "host": "Ti", "guest": "Hf", "share": 0.5, "nitrogen": 0}, "what": "one cell of amorphous HfTiO₄", "formula": "Hf17Ti17O68", "method": "Quenched from the melt with the learned potential PET-MAD, which also gave the vibrations, and relaxed with its cell in r²SCAN (our DFT code). The gap with vibrations is from one snapshot, so its difference from the gap at rest is noisy. A gap is at Γ. It passes over one filled level for every 20 anions, and up to as many empty ones that are spread over fewer than ten atoms. The optical permittivity is from r²SCAN in VASP.", "check_against_measurements": {"summary": "Barriers for holes were compared with 18 photoemission values from three groups, mostly of simple oxides on GaN. A change of insulator within one group's values was 0.63 eV off, against 1.03 eV for predicting no change, but among the metal oxides alone it was hardly better than predicting no change. Barriers for electrons failed the same check (1.6 eV off, no better than no change), and oxynitrides, the interface's own dipole and the other properties are unchecked.", "properties": {"barrier for holes": {"bar": "missed, with an error in a change of 0.63 eV, where 0.5 was allowed and predicting no change gives 1.03", "least_change_taken_as_resolved": "0.65 eV"}}, "failed": {"barrier for electrons": "an error in a change of 1.63 eV, against a bar of 0.50 and 1.60 for predicting no change"}}, "known_limit": "Against 12 measured cases on GaN and SiC, ten of this method's conduction edges were within about 0.8 eV, as often high as low. MgO's was about 3 eV too low, and that of an oxide of Al and Ti 1.5 eV too high. So a change in the barrier for electrons between insulators was no better than predicting none.", "caveats": ["By our own rule, a cell is partly crystallised if its cations' strongest Bragg peak is over half a perfect crystal's. Glassy ones have 0.15 to 0.4 of it, and some lie between.", "The hybrid's gaps of these glasses can miss those of real films by about 2 eV either way. Silica's is 9.9 eV against a measured 8.9 (Afanas'ev and Stesmans, 2000), and MgO's barriers on GaN are 2.3 eV for holes and 0.1 for electrons, against a measured 1.2 and 2.8 (Supardan and colleagues, 2019)."], "quench_ps": 14.1, "partly_crystallised": false, "density_g_cm3": 6.199, "optical_permittivity_zz": 4.474, "gap_ev": {"r2scan": 3.304, "hse06": 4.496, "dielectric_dependent_pbe0": 5.011, "dielectric_dependent_pbe0_with_vibrations": 5.129}, "cations": {"Hf": {"anions_around": 6.294, "median_bond_angstrom": 2.103}, "Ti": {"anions_around": 5.353, "median_bond_angstrom": 1.939}}, "largest_force_left_ev_angstrom": 0.051, "structure_from_learned_potential": {"lattice_angstrom": [[10.954, 0.0, 0.0], [0.0, 10.954, 0.0], [0.0, 0.0, 10.954]], "sites_fractional": [["O", 0.5485, 0.8436, 0.7533], ["Hf", 0.7645, 0.0182, 0.0408], ["Hf", 0.1164, 0.2697, 0.9278], ["Hf", 0.7436, 0.5791, 0.0301], ["O", 0.5417, 0.3095, 0.8041], ["O", 0.8943, 0.2298, 0.6568], ["O", 0.1498, 0.9281, 0.0573], ["Hf", 0.2403, 0.7898, 0.987], ["Hf", 0.5956, 0.0492, 0.5826], ["Ti", 0.4628, 0.7738, 0.6227], ["O", 0.9245, 0.6191, 0.4935], ["O", 0.2628, 0.3041, 0.8097], ["Hf", 0.868, 0.0803, 0.7548], ["Ti", 0.1583, 0.584, 0.1693], ["O", 0.6871, 0.4284, 0.9288], ["O", 0.6379, 0.6494, 0.882], ["O", 0.3268, 0.2887, 0.5281], ["O", 0.8575, 0.6888, 0.9196], ["Ti", 0.4782, 0.2689, 0.4183], ["O", 0.9422, 0.0308, 0.0875], ["Ti", 0.3786, 0.1764, 0.1081], ["Hf", 0.7298, 0.8013, 0.8226], ["O", 0.1182, 0.8545, 0.8404], ["O", 0.7564, 0.1496, 0.9029], ["O", 0.42, 0.5321, 0.2618], ["O", 0.933, 0.9632, 0.6366], ["O", 0.4694, 0.331, 0.0788], ["O", 0.5462, 0.2269, 0.573], ["O", 0.1399, 0.0767, 0.2735], ["Hf", 0.9152, 0.8195, 0.5287], ["O", 0.7194, 0.4722, 0.6639], ["O", 0.2007, 0.6139, 0.331], ["Ti", 0.9077, 0.2072, 0.4966], ["O", 0.2677, 0.8476, 0.337], ["O", 0.2127, 0.5655, 0.6543], ["O", 0.0803, 0.6802, 0.0514], ["O", 0.7483, 0.7165, 0.1596], ["Hf", 0.1982, 0.2319, 0.3881], ["O", 0.7867, 0.7459, 0.6588], ["O", 0.2354, 0.4573, 0.0985], ["O", 0.7587, 0.113, 0.4846], ["O", 0.0409, 0.1146, 0.8585], ["Ti", 0.5914, 0.4747, 0.281], ["O", 0.572, 0.5462, 0.1156], ["O", 0.3583, 0.2479, 0.2866], ["O", 0.7491, 0.7952, 0.4328], ["Hf", 0.7038, 0.1337, 0.3005], ["O", 0.0633, 0.1408, 0.4873], ["O", 0.4998, 0.9031, 0.5153], ["Hf", 0.3213, 0.4926, 0.5187], ["O", 0.0015, 0.5287, 0.2476], ["O", 0.4044, 0.4516, 0.6853], ["Ti", 0.153, 0.7363, 0.7047], ["O", 0.4064, 0.5183, 0.9103], ["O", 0.4074, 0.0332, 0.1787], ["O", 0.5447, 0.0914, 0.389], ["O", 0.9074, 0.3725, 0.4443], ["O", 0.6878, 0.1698, 0.1187], ["O", 0.7077, 0.0013, 0.7141], ["Hf", 0.6211, 0.2632, 0.9657], ["O", 0.5035, 0.7972, 0.2864], ["O", 0.563, 0.6367, 0.635], ["O", 0.6663, 0.5834, 0.3713], ["O", 0.3065, 0.684, 0.127], ["O", 0.3189, 0.7845, 0.6921], ["Ti", 0.4974, 0.9725, 0.8699], ["Ti", 0.2626, 0.4926, 0.804], ["Ti", 0.0381, 0.9639, 0.9448], ["Ti", 0.3574, 0.6879, 0.3114], ["O", 0.482, 0.1254, 0.9654], ["O", 0.9718, 0.9046, 0.3805], ["Hf", 0.5819, 0.4988, 0.7788], ["Ti", 0.0128, 0.6072, 0.9045], ["O", 0.7089, 0.9593, 0.2238], ["Hf", 0.4062, 0.2488, 0.7018], ["O", 0.2932, 0.0609, 0.4478], ["Hf", 0.7305, 0.6056, 0.5484], ["O", 0.4891, 0.4328, 0.4414], ["O", 0.3859, 0.6646, 0.4771], ["Hf", 0.4147, 0.9613, 0.3438], ["O", 0.9807, 0.2698, 0.0569], ["O", 0.6386, 0.9136, 0.9563], ["Ti", 0.4098, 0.493, 0.079], ["O", 0.209, 0.6451, 0.8673], ["O", 0.1092, 0.8135, 0.5585], ["O", 0.0748, 0.3008, 0.2613], ["O", 0.2268, 0.19, 0.0463], ["O", 0.4564, 0.0701, 0.7228], ["O", 0.8698, 0.9302, 0.892], ["Ti", 0.0167, 0.1515, 0.1947], ["O", 0.766, 0.4359, 0.182], ["O", 0.9205, 0.4979, 0.0209], ["O", 0.1571, 0.4165, 0.4586], ["Ti", 0.9237, 0.4033, 0.1574], ["Ti", 0.0103, 0.4954, 0.4165], ["Hf", 0.1384, 0.9512, 0.4227], ["O", 0.8839, 0.1722, 0.2951], ["O", 0.38, 0.8905, 0.9349], ["O", 0.6173, 0.3026, 0.3156], ["O", 0.0957, 0.4473, 0.8681], ["O", 0.0097, 0.6568, 0.7449], ["Ti", 0.6799, 0.7956, 0.2813]]}, "structure_after_r2scan": {"lattice_angstrom": [[11.044, 0.234, 0.06], [0.234, 10.991, 0.104], [0.06, 0.104, 10.899]], "sites_fractional": [["O", 0.5469, 0.845, 0.7521], ["Hf", 0.7633, 0.0111, 0.0394], ["Hf", 0.1153, 0.2678, 0.9167], ["Hf", 0.7464, 0.5707, 0.0265], ["O", 0.544, 0.3102, 0.8014], ["O", 0.8846, 0.2252, 0.6549], ["O", 0.1486, 0.9328, 0.0563], ["Hf", 0.241, 0.7939, 0.9858], ["Hf", 0.5928, 0.0469, 0.5828], ["Ti", 0.4618, 0.7739, 0.6228], ["O", 0.9246, 0.6138, 0.4993], ["O", 0.262, 0.3056, 0.8013], ["Hf", 0.8642, 0.0736, 0.7513], ["Ti", 0.1653, 0.5952, 0.1843], ["O", 0.694, 0.4208, 0.9263], ["O", 0.6397, 0.6452, 0.8791], ["O", 0.3242, 0.2939, 0.5234], ["O", 0.8543, 0.6884, 0.9217], ["Ti", 0.4719, 0.2704, 0.4113], ["O", 0.9377, 0.0348, 0.086], ["Ti", 0.3793, 0.1737, 0.1008], ["Hf", 0.7289, 0.798, 0.8215], ["O", 0.1208, 0.8594, 0.8397], ["O", 0.7544, 0.1433, 0.8994], ["O", 0.4327, 0.551, 0.2516], ["O", 0.93, 0.9595, 0.6291], ["O", 0.4704, 0.3236, 0.0793], ["O", 0.5442, 0.2269, 0.5657], ["O", 0.1378, 0.0778, 0.2727], ["Hf", 0.9165, 0.8137, 0.526], ["O", 0.7232, 0.4682, 0.6636], ["O", 0.2203, 0.6008, 0.3484], ["Ti", 0.8979, 0.2034, 0.4944], ["O", 0.2698, 0.8512, 0.3487], ["O", 0.2101, 0.5678, 0.654], ["O", 0.0817, 0.6837, 0.0531], ["O", 0.7394, 0.7081, 0.1557], ["Hf", 0.1933, 0.2327, 0.3898], ["O", 0.7858, 0.7458, 0.6561], ["O", 0.2472, 0.4726, 0.115], ["O", 0.7531, 0.1099, 0.4842], ["O", 0.0368, 0.1152, 0.8532], ["Ti", 0.595, 0.475, 0.2846], ["O", 0.5815, 0.5273, 0.1114], ["O", 0.3508, 0.2471, 0.2851], ["O", 0.754, 0.7905, 0.4271], ["Hf", 0.7022, 0.1295, 0.2991], ["O", 0.0573, 0.1405, 0.4869], ["O", 0.4979, 0.906, 0.5168], ["Hf", 0.3089, 0.4999, 0.5089], ["O", 0.0102, 0.5329, 0.2533], ["O", 0.4055, 0.4557, 0.6805], ["Ti", 0.1543, 0.7386, 0.7073], ["O", 0.4096, 0.5127, 0.9114], ["O", 0.4034, 0.0318, 0.1778], ["O", 0.541, 0.0917, 0.3848], ["O", 0.8903, 0.3696, 0.4438], ["O", 0.6856, 0.1646, 0.1169], ["O", 0.7061, 0.9977, 0.7146], ["Hf", 0.6234, 0.2605, 0.9618], ["O", 0.5052, 0.8031, 0.2907], ["O", 0.567, 0.6376, 0.6372], ["O", 0.6674, 0.58, 0.3762], ["O", 0.2936, 0.7079, 0.1436], ["O", 0.3194, 0.7848, 0.6942], ["Ti", 0.4966, 0.9715, 0.8683], ["Ti", 0.2664, 0.4943, 0.8038], ["Ti", 0.036, 0.9671, 0.9441], ["Ti", 0.3665, 0.6985, 0.3158], ["O", 0.4834, 0.1245, 0.9635], ["O", 0.9751, 0.9014, 0.3779], ["Hf", 0.5845, 0.4977, 0.7766], ["Ti", 0.0162, 0.6115, 0.914], ["O", 0.7121, 0.955, 0.2227], ["Hf", 0.4101, 0.2575, 0.6971], ["O", 0.2858, 0.0643, 0.4513], ["Hf", 0.7332, 0.6044, 0.5496], ["O", 0.478, 0.4344, 0.43], ["O", 0.3918, 0.6661, 0.4817], ["Hf", 0.4101, 0.9677, 0.3481], ["O", 0.988, 0.2711, 0.0558], ["O", 0.6391, 0.9123, 0.9542], ["Ti", 0.4192, 0.4858, 0.0797], ["O", 0.2161, 0.6469, 0.8692], ["O", 0.1083, 0.8107, 0.5584], ["O", 0.0634, 0.3012, 0.2649], ["O", 0.2299, 0.1962, 0.036], ["O", 0.4573, 0.0754, 0.7223], ["O", 0.8724, 0.9269, 0.8922], ["Ti", 0.0114, 0.1484, 0.1935], ["O", 0.7802, 0.4345, 0.1882], ["O", 0.9274, 0.5009, 0.0219], ["O", 0.1438, 0.4113, 0.4656], ["Ti", 0.937, 0.4059, 0.1614], ["Ti", 0.9985, 0.4842, 0.4201], ["Hf", 0.1324, 0.955, 0.4288], ["O", 0.8804, 0.166, 0.2968], ["O", 0.3791, 0.8924, 0.935], ["O", 0.6156, 0.3012, 0.3124], ["O", 0.1049, 0.4523, 0.8761], ["O", 0.0134, 0.6672, 0.7526], ["Ti", 0.6801, 0.7936, 0.2786]]}, "run_times": ["r²SCAN and HSE06 on the channel's crystal in our DFT code (4 atoms): 11 s on 16 vCPUs (Intel Xeon).", "melt, quench and vibrations of the glass with PET-MAD, 6 runs (102 atoms): 2,140 to 2,190 s each on 4 vCPUs (AMD EPYC).", "r²SCAN relaxation of the glass in our DFT code, 6 runs (102 atoms): 198 to 529 s each on 16 vCPUs (AMD EPYC, Intel Xeon).", "levels of the glass in our DFT code, once with HSE06 and twice with dielectric-dependent PBE0, 6 runs (102 atoms): 435 to 1,007 s each on 16 vCPUs (AMD EPYC, Intel Xeon).", "melt and quench of the insulator on the channel with PET-MAD, 10 runs (285 atoms): 723 to 2,767 s each on 16 vCPUs (AMD EPYC, Intel Xeon).", "r²SCAN relaxation of the stack in our DFT code, 10 runs (375 atoms): 566 to 1,362 s each on 16 vCPUs (AMD EPYC, Intel Xeon)."]}